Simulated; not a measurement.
{"formula": "Hf2S", "space_group": "P6_3/mmc", "property": "surface energy and work function", "of": {"face": "(0 0 0 1)", "termination": "half a plane of S, with Hf at 1.75 Å beneath it as cut"}, "method": {"name": "r²SCAN on a slab", "program": "dft", "known_error": "In our r²SCAN tests, work functions were 0.2 eV too low on average and up to 0.7 (37 faces of 16 crystals), and five elements' mean surface energies within 21% of measurement; compounds' are untested."}, "notes": ["The surface stress is rough: in our test on one face of a metal, it went from 0.8 to 1.9 N/m with the mesh and the thickness.", "The cut leaves half of one plane on each side, and a face that ends in a whole plane can have very different values.", "The cut breaks 30.3 Hf–S (2.63 Å) and 10.1 Hf–Hf (3.51 Å) bonds per nm², for the two new faces together.", "The slab is bare and stoichiometric. A learned potential (PET-OMat) chose its cut and starting positions, from which r²SCAN relaxed it. A reconstruction may have been missed, and no other thickness was tried.", "The values leave out spin–orbit coupling."], "structure": {"cell": {"a": 3.381, "c": 11.739}, "sites": [["Hf", "4f", "1/3", "2/3", 0.1005], ["S", "2b", 0, 0, 0.25]], "relaxed_in": "r²SCAN", "starting_structure": "a calculated one from the Materials Project", "slab": {"atoms": 12, "thickness_A": 11.7, "surface_cell": {"a": 3.38, "b": 5.86, "gamma": 90.0}}}, "values": {"surface_energy_J_per_m2": 1.47, "work_function_eV": 4.93, "tensile_surface_stress_averaged_over_directions_N_per_m": 1.3, "outer_atoms_move_out_from_slab_middle_A": {"S": -0.16}}, "ground_state": {"method": "r²SCAN", "program": "dft", "energy_above_hull_meV_per_atom": 0, "magnetic_order": "none"}, "run_times": {"this_property": ["The learned potential PET-OMat, first guess at the structure, which DFT may not use (6 atoms): 7 s on 4 vCPUs (Intel Xeon).", "The learned potential PET-OMat, screening and relaxations of candidate slabs, 3 runs (at most 112 atoms): from 32 s (1 face) to 2.3 min (13 faces) on 16 vCPUs, summing to 3.4 min.", "r²SCAN relaxation in a fixed cell, 3 runs (cell with vacuum): from 78 s (12 atoms, 77 k-points, 5 steps) to 4.4 min (30 atoms, 33 k-points, 6 steps) on 16 vCPUs (AMD EPYC), summing to 9.9 min.", "r²SCAN single point, 4 runs: from 29 s (12 atoms, 160 k-points, cell with vacuum) to 3.5 min (30 atoms, 80 k-points, cell with vacuum) on 16 vCPUs, summing to 5.9 min.", "r²SCAN single point, 2 runs (6 atoms, 1,840 k-points): 2.0 to 3.2 min each on 4 vCPUs (Intel Xeon).", "Together these used 5.5 vCPU-hours.", "These runs were for 3 cuts of its faces together."]}}